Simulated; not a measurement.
{"formula": "BaRu4As12", "space_group": "Im-3", "property": "Bader charges", "method": {"name": "r²SCAN, with Bader's analysis of the density", "program": "our DFT code", "known_error": "In our tests on over 100 crystals, our DFT code's and VASP's mean charges of an element differed by 0.01 e in the median, and by about 0.3 e at most, in perchlorates, where our DFT code's match a calculation with all the electrons."}, "notes": ["A Bader charge is not an oxidation state: in a salt it's usually smaller, and in an alloy it also counts how the atoms share the space.", "Our own script averages the atoms' charges, and gives any maximum of the density on a bond between two like atoms of a non-metal or metalloid to those atoms.", "Electrons between the atoms, as in an electride, count as an atom's unless the density has a maximum there."], "structure": {"cell": {"a": 8.585}, "sites": [["Ba", "2a", 0, 0, 0], ["Ru", "8c", 0.25, 0.25, 0.25], ["As", "24g", 0, 0.1512, 0.3535]], "relaxed_in": "r²SCAN", "starting_structure": "a calculated one from the Materials Project"}, "values": {"mean_charges_e": {"Ba": 1.3, "Ru": -0.05, "As": -0.09}, "mean_basin_volumes_Å3": {"Ba": 22.6, "Ru": 16.8, "As": 18.9}}, "ground_state": {"method": "r²SCAN", "program": "our DFT code", "energy_above_hull_meV_per_atom": 15, "magnetic_order": "none"}, "run_times": {"this_property": ["Our DFT code, r²SCAN single point with Bader charges (17 atoms, 256 k-points): 25 s on 4 vCPUs (AMD EPYC)."]}}